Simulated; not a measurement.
{"formula": "Fr2MnCl6", "space_group": "Fm-3m", "property": "orbital make-up of the electronic states", "method": {"name": "r²SCAN+U+rVV10 (U = 1.7 eV on Mn), with Löwdin's projections of the states", "program": "our DFT code", "known_error": "In our tests on eleven compounds of Cr to Ni, VASP's U, which acts on other orbitals than our DFT code's, gave the d states 1 to 9 points more of the valence edge, in one made the lowest empty state another band's, and moved the d states' centre up by up to 0.4 eV and the anion's p down by up to 0.6 in the five where those were compared, while another choice of orbitals often changes a share by 10 to 60% of itself."}, "notes": ["Our DFT code projects the states on free atoms' orbitals, made orthogonal by Löwdin's method, and our own script averages over energy, so counts and shares are approximate.", "A shell's centre is the mean energy of the middle 80% of its filled states, over all its element's atoms, and its marks are the means around their 10% and 90% points. Its count includes its share of the bonds, so a formally empty shell has one too.", "Energies are from the valence-band top, and states are counted down to −12 eV, or −17 for Cl 3p. A shell may have gaps between its marks, so its centre is a mean and needn't be a level. Weight in a distant band can pull a mark far out, and the centre too.", "The U lowers the filled states of the shell that it acts on and raises the empty ones, so these figures depend on its size.", "The shares of the highest filled and the lowest empty state are means over any states that are degenerate with them. Those within 0.3 eV can differ, since a flatter band nearby can outweigh that state.", "The rest of the states lies in shells that aren't named, such as most elements' outer s, or in no orbital, as between the atoms. Most metals' empty p shells aren't projected on, so their neighbours' counts and shares take in part of that weight.", "The values leave out spin–orbit coupling.", "The remaining notes are on the crystal's structure and ground state.", "Nearly all the compounds of Fr from which the hull is built are copies of like elements' compounds, so a missing competing phase is likelier than usual.", "In our tests on five chlorides and bromides, the gap in r²SCAN with a U was up to 1.5 eV too narrow.", "r²SCAN+U+rVV10 can choose the wrong magnetic order, or give one to a crystal that really has none."], "values": {"filled_shells": {"Mn 3d": {"electrons_per_atom": 5.0, "centre_eV": -3.66, "lower_mark_eV": -4.6, "upper_mark_eV": -1.7}, "Cl 3p": {"electrons_per_atom": 5.5, "centre_eV": -1.33, "lower_mark_eV": -3.4, "upper_mark_eV": -0.2}}, "shares_within_0.3_eV_of_the_valence_band_top_percent": {"Cl 3p": 98, "the rest": 2}, "shares_within_0.3_eV_of_the_conduction_band_bottom_percent": {"Cl 3p": 62, "Mn 3d": 36, "the rest": 3}, "shares_of_the_highest_filled_state_percent": {"Cl 3p": 100}, "shares_of_the_lowest_empty_state_percent": {"Cl 3p": 58, "Mn 3d": 38, "the rest": 3}}, "structure": {"cell": {"a": 10.272}, "sites": [["Fr", "8c", 0.25, 0.25, 0.25], ["Mn", "4a", 0, 0, 0], ["Cl", "24e", 0.224, 0, 0]], "relaxed_in": "r²SCAN+U+rVV10 (U = 1.7 eV on Mn)", "starting_structure": "a guess, made by putting other elements into another crystal's structure, with its cell estimated from like compounds, by learned potentials and a fit to DFT's volumes"}, "ground_state": {"method": "r²SCAN+U+rVV10", "program": "our DFT code", "energy_above_hull_meV_per_atom": 0, "magnetic_order": "antiferromagnetic"}, "notes_on_the_results": {"notes": ["The remaining notes are on the crystal's structure and ground state.", "The spins lie 7.3 Å or more apart and hardly couple, so they would be paramagnetic at all but the lowest temperatures."]}, "run_times": {"this_property": ["Our DFT code, r²SCAN+U+rVV10 single point with density of states (18 atoms, 48 k-points, 384-point k-mesh for the density of states, spin-polarised): 39 s on 16 vCPUs (AMD EPYC)."]}}